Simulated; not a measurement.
{"formula": "W3MoTe4Se4", "space_group": "P3m1", "property": "orbital make-up of the electronic states", "method": {"name": "r²SCAN+rVV10, with Löwdin's projections of the states", "program": "our DFT code", "known_error": "In our tests on 61 crystals, our DFT code and VASP agreed within 0.05 eV on a centre and 1 point on a share nine times in ten, but another choice of orbitals often changes a share by 10 to 60% of itself, and typically moves a centre by 0.1 eV, or by 0.3 for an early metal's d and 0.7 for a metal's p."}, "notes": ["Our DFT code projects the states on free atoms' orbitals, made orthogonal by Löwdin's method, and our own script averages over energy, so counts and shares are approximate.", "A shell's centre is the mean energy of the middle 80% of its filled states, over all its element's atoms, and its marks are the means around their 10% and 90% points. Its count includes its share of the bonds, so a formally empty shell has one too.", "Energies are from the valence-band top, and states are counted down to −17 eV. A shell may have gaps between its marks, so its centre is a mean and needn't be a level. Weight in a distant band can pull a mark far out, and the centre too.", "The shares of the highest filled and the lowest empty state are means over any states that are degenerate with them. Those within 0.3 eV can differ, since a flatter band nearby can outweigh that state.", "The rest of the states lies in shells that aren't named, such as most elements' outer s, or in no orbital, as between the atoms. Most metals' empty p shells aren't projected on, so their neighbours' counts and shares take in part of that weight.", "These states are calculated without spin–orbit coupling, which would split Se 4p, Te 5p and W 5d.", "The remaining notes are on the crystal's structure and ground state.", "Without spin–orbit coupling, a narrow gap in r²SCAN+rVV10 of a compound of Sb, Te, Hg or Tl can be too wide as well as too narrow.", "With spin–orbit coupling a gap in r²SCAN+rVV10 is usually too narrow, so it needn't be nearer the real one than the gap without."], "values": {"filled_shells": {"W 5d": {"electrons_per_atom": 5.0, "centre_eV": -3.07, "lower_mark_eV": -7.6, "upper_mark_eV": -0.9}, "Mo 4d": {"electrons_per_atom": 5.5, "centre_eV": -2.36, "lower_mark_eV": -6.4, "upper_mark_eV": -0.5}, "Te 5s": {"electrons_per_atom": 1.8, "centre_eV": -11.39, "lower_mark_eV": -12.9, "upper_mark_eV": -6.3}, "Te 5p": {"electrons_per_atom": 4.1, "centre_eV": -3.27, "lower_mark_eV": -5.9, "upper_mark_eV": -0.9}, "Se 4p": {"electrons_per_atom": 4.3, "centre_eV": -4.0, "lower_mark_eV": -6.3, "upper_mark_eV": -2.0}}, "shares_within_0.3_eV_of_the_valence_band_top_percent": {"Te 5p": 38, "W 5d": 31, "Mo 4d": 24, "Se 4p": 2, "the rest": 5}, "shares_within_0.3_eV_of_the_conduction_band_bottom_percent": {"W 5d": 75, "Se 4p": 7, "Mo 4d": 5, "Te 5p": 4, "the rest": 9}, "shares_of_the_highest_filled_state_percent": {"W 5d": 68, "Te 5p": 16, "Mo 4d": 12, "the rest": 5}, "shares_of_the_lowest_empty_state_percent": {"W 5d": 84, "Se 4p": 5, "the rest": 11}}, "structure": {"cell": {"a": 3.412, "c": 27.417}, "sites": [["W", "1a", 0, 0, 0], ["W", "1a", 0, 0, 0.4862], ["W", "1b", "1/3", "2/3", 0.2363], ["Mo", "1b", "1/3", "2/3", 0.75], ["Te", "1a", 0, 0, 0.6828], ["Te", "1a", 0, 0, 0.8173], ["Te", "1b", "1/3", "2/3", 0.4187], ["Te", "1b", "1/3", "2/3", 0.5537], ["Se", "1a", 0, 0, 0.1769], ["Se", "1a", 0, 0, 0.2956], ["Se", "1b", "1/3", "2/3", 0.0593], ["Se", "1b", "1/3", "2/3", 0.9406]], "relaxed_in": "r²SCAN+rVV10", "starting_structure": "a calculated one from the Alexandria database"}, "ground_state": {"method": "r²SCAN+rVV10", "program": "our DFT code", "energy_above_hull_meV_per_atom": 42, "magnetic_order": "none"}, "run_times": {"this_property": ["Our DFT code, r²SCAN+rVV10 single point with density of states (12 atoms, 300 k-points, 1,083-point k-mesh for the density of states): 82 s on 16 vCPUs (Intel Xeon)."]}}